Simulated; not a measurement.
{"formula": "MnBe2", "space_group": "P6_3/mmc", "property": "surface energy and work function", "of": {"face": "(1 0 -1 0)", "terminations": ["half a plane of Mn2Be, with 2 Be at 0.63 Å beneath it as cut", "half a plane of Mn2Be, with Mn2Be at 1.24 Å beneath it as cut"]}, "method": {"name": "r²SCAN on a slab", "program": "dft", "known_error": "In our r²SCAN tests on four faces of Fe and Ni, work functions were 0.25 to 1.0 eV too low, and Fe's mean surface energy matched measurement; other magnets' are untested."}, "notes": ["The slab was started in the crystal's magnetic order, and no other was tried at the face.", "The surface stress is rough: in our test on one face of a metal, it went from 0.8 to 1.9 N/m with the mesh and the thickness.", "The moments are sizes, for each element's outermost atoms, however deep those lie. Each is within a sphere whose radius is about 0.4 of its atom's shortest bond, so a change in that bond at the face changes the value by that alone.", "The cut leaves half of one plane on each side, and a face that ends in a whole plane can have very different values.", "The slab's two sides differ, so its energy and stress are their means, and any pair of numbers is in the order of the terminations.", "The slab is bare and stoichiometric. A learned potential (PET-OMat) chose its cut and starting positions, from which r²SCAN relaxed it, with its middle held. A reconstruction may have been missed, and no other thickness was tried.", "The remaining notes are on the crystal's structure and ground state.", "r²SCAN can give a metal moments that are too large, or that the real one lacks, and can choose the wrong order.", "r²SCAN's large moments on Mn made several metals' volumes over 5% too large in our tests."], "caution": "The crystal's structure or ground state is in some doubt; see the notes after the results.", "values": {"mean_surface_energy_J_per_m2": 2.62, "work_function_eV": [4.63, 4.4], "mean_tensile_surface_stress_averaged_over_directions_N_per_m": 0.2, "outer_atoms_move_out_from_slab_middle_A": [{"Be": 0.01, "Mn": 0.0}, {"Be": -0.05, "Mn": -0.07}], "moment_within_spheres_of_topmost_atoms_μB": [{"Mn": 3.77}, {"Mn": 3.78}], "their_moment_within_spheres_in_the_crystal_μB": [{"Mn": 3.08}, {"Mn": 3.08}]}, "structure": {"cell": {"a": 4.31, "c": 6.971}, "sites": [["Mn", "4f", "1/3", "2/3", 0.063], ["Be", "2a", 0, 0, 0], ["Be", "6h", 0.8316, 0.6632, 0.25]], "relaxed_in": "r²SCAN", "starting_structure": "a calculated one from the Materials Project", "slab": {"atoms": 96, "thickness_A": 15.1, "surface_cell": {"a": 4.27, "b": 13.94, "gamma": 90.0}}}, "ground_state": {"method": "r²SCAN", "program": "dft", "energy_above_hull_meV_per_atom": 0, "magnetic_order": "antiferromagnetic"}, "notes_on_the_results": {"notes": ["The cut breaks 57.2 Mn–Be (2.50 to 2.54 Å), 16.8 Be–Be (2.15 to 2.18 Å) and 10.1 Mn–Mn (2.62 to 2.69 Å) bonds per nm², for the two new faces together.", "Another cut of this face gives 2.71 J/m², as the mean of its two sides.", "Another cut of this face gives 2.75 J/m².", "The remaining notes are on the crystal's structure and ground state.", "In its magnetic order, a distortion strains the crystal by up to 1.0% and shifts atoms by up to 0.01 Å, which is averaged out in the structure that is given."]}, "run_times": {"this_property": ["The learned potential PET-OMat, first guess at the structure, which DFT may not use (24 atoms): 8 s on 4 vCPUs (AMD EPYC).", "The learned potential PET-OMat, screening and relaxations of candidate slabs, 4 runs: from 54 s (at most 96 atoms, 1 face) to 3.0 min (at most 96 atoms, 7 faces) on 16 vCPUs, summing to 8.0 min.", "r²SCAN relaxation in a fixed cell, 7 runs (spin-polarised, cell with vacuum, 5 steps): from 61 s (48 atoms, 45 k-points) to 4.7 min (96 atoms, 25 k-points) on 16 vCPUs (AMD EPYC), summing to 19 min.", "r²SCAN single point, 11 runs (spin-polarised): from 27 s (24 atoms, 936 k-points) to 5.3 min (96 atoms, 49 k-points, cell with vacuum) on 16 vCPUs (AMD EPYC), summing to 25 min.", "Together these used 14 vCPU-hours.", "These runs were for 7 cuts of its faces together."]}}